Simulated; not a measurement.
{"formula": "HfGeTe", "space_group": "P4/nmm", "property": "relaxed structure and formation energy", "method": {"name": "r²SCAN+rVV10", "program": "dft", "known_error": "On layered crystals in our tests, it missed measured formation enthalpies by 0.08 eV per atom and volumes by 1.9% on average. Its competing phases and elements may have used any of our builds. Put on one zero, their energies agreed within 0.13 meV per atom in nine of ten, but about one magnetic run in fifty ended in another state."}, "notes": ["A learned potential took the relaxation's first steps, and DFT finished it. No distortion of lower symmetry was looked for, except any that an order of spins or orbitals brings, so the crystal may be unstable against one.", "The values with spin–orbit coupling rest on a further run, with no atom moved. All the others leave it out.", "The hull is built from a list of measured and predicted phases of these elements, in the same method. Most of those were relaxed by a learned potential and then loosely by DFT, which in a few left the potential's cell as it was.", "In our tests the cohesive energies of 22 transition metals missed by 0.4 eV per atom on average, and a compound carries its elements' errors in proportion.", "The states at the Fermi level are averaged over about 0.1 eV.", "The formation energy is relative to hcp Hf, diamond Ge and trigonal Te.", "Our list of phases has no other structure of this formula, so none was compared."], "structure": {"origin_choice": 2, "cell": {"a": 3.721, "c": 9.908}, "sites": [["Hf", "2c", 0.25, 0.25, 0.214], ["Ge", "2a", 0.75, 0.25, 0], ["Te", "2c", 0.25, 0.25, 0.6526]], "relaxed_in": "r²SCAN+rVV10", "before_relaxation": {"source": "a calculated one from the Materials Project", "space_group": "P4/nmm", "origin_choice": 2, "cell": {"a": 3.733, "c": 10.145}, "sites": [["Hf", "2c", 0.25, 0.25, 0.2084], ["Ge", "2a", 0.75, 0.25, 0], ["Te", "2c", 0.25, 0.25, 0.6602]]}}, "values": {"formation_energy_eV_per_atom": -0.783, "energy_above_hull_meV_per_atom": 0, "cohesive_energy_eV_per_atom": 5.2, "band_gap_eV": 0.0, "states_at_fermi_level_per_eV_per_atom": 0.19, "unenhanced_sommerfeld_coefficient_mJ_per_K2_per_mol_of_atoms": 0.45, "density_g_per_cm3": 9.17, "volume_Å3_per_atom": 22.87, "magnetic_order": "none", "formation_energy_with_spin_orbit_eV_per_atom": -0.778, "band_gap_with_spin_orbit_eV": 0.0, "states_at_fermi_level_with_spin_orbit_per_eV_per_atom": 0.2, "dimensions_of_bonding": 2, "is_polar": false, "nearest_neighbours_Å": {"Ge–Ge": 2.63, "Hf–Ge": 2.82, "Hf–Te": 2.94}, "neighbours": {"Hf": "4 Ge at 2.82 Å, 4 Te at 2.94 Å and 4 Hf at 3.72 Å", "Ge": "4 Ge at 2.63 Å and 4 Hf at 2.82 Å", "Te": "4 Hf at 2.94 Å"}, "lowest_mixture_of_other_formulas": [{"formula": "HfGe2", "space_group": "Cmcm", "share_of_atoms": 0.5, "formation_energy_eV_per_atom": -0.518, "structure_is_from": "the Materials Project"}, {"formula": "HfTe2", "space_group": "P-3m1", "share_of_atoms": 0.5, "formation_energy_eV_per_atom": -0.981, "structure_is_from": "the Materials Project"}], "energy_above_that_mixture_meV_per_atom": -33}, "measured": ["Measured at an unlisted temperature: a = 3.870 Å and c = 8.500 Å (Onken et al., Zeitschrift für anorganische und allgemeine Chemie 333, 267, 1964; COD 1538440). The relaxed volume is 7.8% larger. In the measured cell, the relaxed fractional coordinates put every atom within 0.28 Å of its measured place. One Te atom's 4 nearest Te in the measured crystal lie at a mean of 3.41 Å, and in the relaxed one the same atoms lie at a mean of 4.01 Å. One Hf atom's 5 nearest Te in the measured crystal lie at a mean of 3.03 Å, and in the relaxed one the same atoms lie at a mean of 3.22 Å. Either the calculation or the measurement may be at fault, since published coordinates are often much less sure than the cell.", "Measured: density 9.88 g/cm³ (tetragonal, X-ray density).", "Measured: volume 21.22 Å³/atom (diffraction)."], "notes_on_the_results": {"notes": ["Through its 4 Te, Hf shares edges with 4 Hf, and corners with 4 Hf (Hf–Te–Hf 127°). That count leaves out Ge.", "The strongest bonds, judged by their lengths, form layers, and the shortest contact between those is Te–Te at 4.01 Å.", "The relaxed crystal is itself among the listed phases, one from the Materials Project, and the Materials Project or the COD lists a sample in its space group.", "No lower state came from starting with parallel spins.", "It has no gap, as the valence and conduction bands overlap, by at least 0.68 eV.", "With spin–orbit coupling it has no gap, as the valence and conduction bands overlap by at least 0.55 eV. Without it there is none, as they overlap by at least 0.68 eV. The two overlaps come from different k-points, so a change in them needn't all be the coupling's."]}, "run_times": {"relaxation_and_ground_state": ["The learned potential PET-MAD, first guess at the structure, which DFT may not use (6 atoms): 14 s on 4 vCPUs (AMD EPYC).", "r²SCAN+rVV10 single point, 5 runs (6 atoms): from 8 s (72 k-points, spin-polarised) to 13 s (256 k-points, spin-polarised, light settings) on 4 vCPUs (AMD EPYC), summing to 50 s.", "r²SCAN+rVV10 relaxation (6 atoms, 294 k-points, 7 steps): 20 s on 4 vCPUs (AMD EPYC).", "r²SCAN+rVV10 relaxation (6 atoms, 845 k-points, 7 steps): 15 s on 16 vCPUs (AMD EPYC).", "r²SCAN+rVV10 single point with band energies, 2 runs (6 atoms, 324 k-points): 5 s (bands at 164 k-points) and 11 s (bands at 495 k-points) on 16 vCPUs (AMD EPYC).", "r²SCAN+rVV10 single point with band energies, 2 runs (6 atoms, 324 k-points): 8 s (bands at 32 k-points) and 10 s (bands at 25 k-points) on 4 vCPUs (AMD EPYC).", "r²SCAN+rVV10 single point with density of states (6 atoms, 128 k-points, 1,024-point k-mesh for the density of states): 7 s on 4 vCPUs (AMD EPYC).", "r²SCAN+rVV10+SOC single point with density of states (6 atoms, 128 k-points, 1,024-point k-mesh for the density of states): 9 s on 16 vCPUs (AMD EPYC).", "r²SCAN+rVV10+SOC single point with band energies (6 atoms, 128 k-points, bands at 14 k-points): 8 s on 16 vCPUs (AMD EPYC).", "Together these used 20 vCPU-minutes."]}}